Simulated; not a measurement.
{"material": "amorphous SiO₂/largely crystalline HfO₂ with an oxide layer of 75% Ti and 25% Y", "family": "dipole layers between amorphous silica and largely crystalline hafnia", "design": {"dopant": "Ti", "codopant": "Y", "share": 25}, "added_cations_1e14_per_cm2": {"Ti": 5.44, "Y": 1.81}, "method": "Learned potentials made this structure. NEP89 quenched the two films, and PET-MAD relaxed them, and then, with every mass set to 25 u, melted the middle of the stack at 5000 K, held it at 3200 K for 4.5 ps, cooled it to 1400 K in 9 ps and then to 100 K, and relaxed it. r²SCAN at 500 eV (PAW, Γ point, dipole correction) then relaxed it for up to 12 steps, towards 0.12 eV/Å. Atoms tagged 0 stayed where the potentials put them, and those tagged 2 moved as one body. The undoped stacks' and crystalline oxides' values were calculated beforehand in the DFT code, with the same PAW files. A threshold shift is the vacuum step of a blank, which is the same stack with a layer of HfO₂, less this stack's.", "check_against_measurements": "This method missed its check: for six elements, differences between mean shifts were 0.32 V off, where 0.25 was allowed and predicting no change gives 0.44. That supports a large change's direction, and not its size. The other quantities are unchecked. Measured with Ti alone, in other stacks: about +0.25 V for 1 nm of its oxide (Maeng et al., Applied Physics Letters 96, 082905, 2010). Measured with Y alone, in other stacks: −0.14 V for 0.1 nm of its oxide, and −0.22 V for 0.7 nm (Zheng et al., IEEE Transactions on Electron Devices, 2022).", "limits": "There is no silicon channel, gate metal or fixed charge, and the layer was put at the interface by hand. The potentials have no explicit long-range electrostatics. PET-MAD's energies favour large dipoles more than r²SCAN's do, so it probably exaggerates differences between layers. The slab's free faces can set its gap. The melt's height is fixed by an assumed volume for each oxide, which the added thickness mostly repeats.", "note": "This is one small glass. Its step scatters from glass to glass by 0.6 to 1.2 V, depending on the layer, so only the mean of many is a prediction. A state's shares are as the DFT code divides it among the atoms, and another division would give other shares.", "zero_of_the_shifts": "The blank only adds HfO₂ to HfO₂, which should shift nothing, yet its vacuum step lies 0.26 ± 0.05 V from that of the stack with no layer, for an unknown cause. So the zero of these shifts is unsure by about that much, and those from the blank were mostly more negative than the measured ones. This layer's mean shift is negative from the blank and positive from the stack with no layer, so the calculation doesn't show which way it moves a threshold.", "threshold_shift_of_all_cells_V": {"mean": -0.105, "standard_error": 0.063, "cells": 127, "mean_from_the_stack_with_no_layer": 0.158}, "r2SCAN": {"vacuum_step_hafnia_less_silica_eV": -1.234, "slab_gap_eV": 3.338, "highest_filled_state_shares": {"O": 0.94, "Si": 0.02, "Hf": 0.04, "Y": 0.0, "Ti": 0.01}, "lowest_empty_state_shares": {"O": 0.17, "Si": 0.0, "Hf": 0.01, "Y": 0.01, "Ti": 0.81}, "threshold_shift_V": -0.374, "largest_force_left_eV_per_angstrom": 0.076, "dopants": {"Ti": {"effective_coordination_number": 4.37, "oxygen_bond_angstrom": 1.867, "share_of_its_oxygens_on_Si": 0.35, "share_of_its_oxygens_on_Hf": 0.35}, "Y": {"effective_coordination_number": 6.05, "oxygen_bond_angstrom": 2.301, "share_of_its_oxygens_on_Si": 0.0, "share_of_its_oxygens_on_Hf": 0.82}}, "Si_O_Si_bridges": 44, "oxygens_on_one_Si": 8, "O_O_bonds": 0}, "structure_from_the_learned_potentials": {"cell_angstrom": [10.5, 10.5, 29.0], "elements": "O O O Si O Si O Si O O O Si Si O Si O Si O O Si O O O Si Si O O O Si Si O Si O Si O Si O Si O Si O O Si O Si O O O O Si O O O O O O O O O O Si O Si O Si O O O O O Si O Hf Hf O Hf O O O O O O Hf O Hf Hf O Hf O Hf O O O O O Hf Hf Hf O O Hf O Hf O O O O Hf Hf O O O Hf O O O Hf O O Hf O O O Hf O O O O O O Hf O Hf O O O Hf O O Hf O O Hf O Y O O O O O O Ti Ti O O O O O Ti O O O Ti O Ti Ti Y", "tags": "11101001101000111110100100000011100101010110010010110101001111001000111022211212212212111122111211121212112121212212112221222121211121221212122111111111111111111111111", "positions_angstrom": [[2.618, 5.759, 9.93], [2.679, 3.077, 13.137], [4.744, 0.047, 9.765], [3.048, 6.274, 8.463], [5.639, 5.407, 9.62], [3.704, 4.766, 5.998], [3.866, 1.414, 7.508], [3.61, 10.328, 10.879], [3.501, 1.336, 11.498], [5.513, 8.206, 5.383], [7.212, 9.694, 18.038], [8.765, 9.824, 6.316], [5.03, 0.634, 8.325], [2.208, 0.648, 5.559], [3.132, 1.498, 13.053], [4.049, 9.438, 12.141], [5.599, 6.961, 9.03], [6.745, 7.348, 15.874], [8.287, 1.717, 9.903], [8.962, 6.721, 6.507], [1.738, 5.082, 12.236], [8.94, 5.704, 7.787], [10.147, 10.12, 5.471], [1.828, 6.378, 11.2], [7.987, 1.631, 8.302], [7.657, 6.452, 5.536], [0.04, 3.918, 8.944], [5.44, 9.821, 7.434], [5.764, 9.775, 5.826], [8.961, 4.293, 8.583], [10.377, 8.518, 12.526], [6.985, 7.438, 11.567], [0.537, 1.294, 9.403], [3.611, 1.467, 5.908], [2.461, 5.691, 5.395], [4.256, 0.461, 15.398], [8.666, 0.412, 7.506], [8.236, 3.058, 10.828], [1.766, 6.825, 7.642], [0.921, 10.208, 9.19], [6.324, 6.992, 7.58], [8.19, 4.449, 9.957], [2.775, 3.878, 11.727], [6.371, 1.542, 8.375], [6.106, 6.777, 5.975], [8.492, 7.573, 11.015], [8.414, 3.063, 7.653], [5.112, 5.533, 5.572], [2.268, 9.895, 10.051], [1.471, 6.856, 6.033], [6.137, 7.884, 10.24], [10.253, 9.298, 9.892], [4.819, 0.511, 5.231], [5.643, 4.422, 16.041], [8.879, 8.308, 6.912], [4.323, 4.28, 11.532], [3.632, 4.993, 7.618], [3.628, 3.132, 5.585], [1.983, 8.095, 14.538], [9.827, 2.968, 11.32], [9.993, 8.138, 11.008], [4.6, 9.403, 14.868], [1.202, 9.896, 5.978], [1.726, 8.403, 5.498], [5.84, 4.714, 11.111], [1.096, 9.805, 7.582], [4.09, 7.516, 8.661], [7.354, 10.024, 5.499], [4.444, 6.047, 17.606], [1.947, 3.16, 10.549], [0.455, 2.789, 10.066], [10.402, 6.494, 5.765], [4.183, 9.513, 23.335], [9.44, 9.508, 23.347], [5.33, 0.76, 23.769], [3.284, 9.505, 19.623], [7.045, 0.752, 20.116], [0.404, 2.508, 21.95], [9.684, 7.949, 15.944], [5.655, 6.012, 21.95], [5.326, 4.263, 23.764], [9.546, 4.058, 19.39], [4.179, 6.01, 23.334], [8.186, 2.508, 21.764], [1.074, 4.471, 14.554], [1.521, 0.76, 22.232], [1.782, 9.45, 18.205], [0.631, 4.419, 18.208], [1.528, 2.542, 18.159], [8.382, 6.007, 19.648], [0.407, 9.51, 21.952], [8.181, 6.012, 21.763], [1.812, 0.78, 20.089], [9.603, 7.795, 19.982], [10.483, 4.466, 16.287], [1.516, 7.759, 22.228], [5.745, 4.174, 18.145], [3.134, 2.551, 19.596], [9.756, 6.198, 18.076], [2.89, 0.765, 23.708], [0.645, 0.655, 18.376], [0.083, 7.754, 23.762], [8.234, 2.519, 19.698], [5.326, 7.76, 23.765], [7.052, 4.282, 20.109], [4.57, 9.569, 18.064], [8.144, 0.76, 23.725], [3.211, 6.044, 19.611], [4.18, 2.51, 23.337], [7.07, 2.55, 18.093], [2.929, 6.007, 21.745], [6.758, 3.346, 11.491], [1.517, 4.258, 22.23], [2.935, 9.521, 21.747], [0.588, 2.558, 14.575], [5.661, 9.513, 21.955], [5.694, 0.784, 18.287], [10.212, 0.915, 16.571], [2.886, 4.261, 23.703], [9.438, 2.506, 23.347], [0.401, 6.007, 21.947], [7.216, 5.786, 18.003], [8.141, 7.761, 23.72], [6.771, 4.261, 22.246], [0.083, 4.257, 23.764], [2.693, 0.647, 15.933], [2.933, 2.508, 21.746], [4.316, 7.698, 19.781], [2.887, 7.762, 23.697], [4.352, 4.381, 19.693], [8.392, 9.541, 19.634], [10.328, 6.104, 14.239], [9.435, 6.006, 23.346], [7.118, 7.736, 20.009], [8.14, 4.259, 23.72], [8.19, 9.518, 21.764], [0.535, 7.788, 18.572], [0.087, 0.757, 23.767], [9.55, 0.933, 19.557], [6.775, 0.761, 22.249], [1.909, 0.524, 13.415], [5.66, 2.51, 21.956], [6.77, 7.761, 22.247], [4.298, 0.808, 19.857], [5.874, 7.817, 18.129], [0.422, 6.859, 10.628], [1.807, 4.303, 20.052], [2.695, 7.39, 12.04], [9.789, 9.412, 18.047], [5.468, 0.866, 16.322], [7.65, 9.823, 15.201], [3.496, 8.199, 13.482], [0.227, 7.991, 14.235], [4.379, 1.35, 14.04], [10.389, 9.897, 14.711], [4.548, 6.911, 14.275], [2.774, 4.912, 15.412], [1.799, 7.75, 20.14], [1.043, 0.899, 15.026], [6.799, 8.293, 12.924], [1.775, 6.122, 18.137], [4.476, 2.548, 18.074], [6.372, 8.631, 14.678], [6.526, 5.914, 11.968], [9.198, 9.802, 16.151], [4.408, 5.648, 15.745], [8.725, 6.015, 16.152]]}, "structure_after_r2SCAN": {"cell_angstrom": [10.5, 10.5, 29.0], "elements": "O O O Si O Si O Si O O O Si Si O Si O Si O O Si O O O Si Si O O O Si Si O Si O Si O Si O Si O Si O O Si O Si O O O O Si O O O O O O O O O O Si O Si O Si O O O O O Si O Hf Hf O Hf O O O O O O Hf O Hf Hf O Hf O Hf O O O O O Hf Hf Hf O O Hf O Hf O O O O Hf Hf O O O Hf O O O Hf O O Hf O O O Hf O O O O O O Hf O Hf O O O Hf O O Hf O O Hf O Y O O O O O O Ti Ti O O O O O Ti O O O Ti O Ti Ti Y", "tags": "11101001101000111110100100000011100101010110010010110101001111001000111022211212212212111122111211121212112121212212112221222121211121221212122111111111111111111111111", "positions_angstrom": [[2.604, 5.84, 9.959], [2.729, 3.162, 13.115], [4.744, 0.041, 9.759], [3.048, 6.274, 8.463], [5.671, 5.433, 9.629], [3.704, 4.766, 5.998], [3.866, 1.414, 7.508], [3.589, 10.367, 10.853], [3.458, 1.385, 11.418], [5.513, 8.206, 5.383], [7.181, 10.055, 17.979], [8.765, 9.824, 6.316], [5.03, 0.634, 8.325], [2.208, 0.648, 5.559], [3.123, 1.584, 12.974], [4.044, 9.518, 12.143], [5.602, 6.978, 9.03], [6.679, 7.627, 15.836], [8.277, 1.735, 9.906], [8.962, 6.721, 6.507], [1.74, 5.188, 12.263], [8.94, 5.704, 7.787], [10.147, 10.12, 5.471], [1.792, 6.476, 11.212], [7.987, 1.631, 8.302], [7.657, 6.452, 5.536], [0.04, 3.918, 8.944], [5.44, 9.821, 7.434], [5.764, 9.775, 5.826], [8.961, 4.293, 8.583], [10.318, 8.699, 12.477], [6.96, 7.512, 11.568], [0.576, 1.328, 9.41], [3.611, 1.467, 5.908], [2.461, 5.691, 5.395], [4.211, 0.669, 15.371], [8.666, 0.412, 7.506], [8.236, 3.072, 10.838], [1.766, 6.825, 7.642], [0.918, 10.238, 9.179], [6.324, 6.992, 7.58], [8.197, 4.455, 9.957], [2.775, 3.991, 11.734], [6.371, 1.542, 8.375], [6.106, 6.777, 5.975], [8.458, 7.652, 11.002], [8.414, 3.063, 7.653], [5.112, 5.533, 5.572], [2.256, 9.892, 10.041], [1.471, 6.856, 6.033], [6.097, 7.922, 10.243], [10.221, 9.346, 9.844], [4.819, 0.511, 5.231], [5.618, 4.729, 16.044], [8.879, 8.308, 6.912], [4.328, 4.38, 11.535], [3.632, 4.993, 7.618], [3.628, 3.132, 5.585], [1.905, 8.34, 14.571], [9.824, 2.98, 11.327], [9.955, 8.218, 10.984], [4.541, 9.574, 14.94], [1.202, 9.896, 5.978], [1.726, 8.403, 5.498], [5.86, 4.77, 11.134], [1.096, 9.805, 7.582], [4.09, 7.516, 8.661], [7.354, 10.024, 5.499], [4.398, 6.363, 17.589], [1.934, 3.26, 10.572], [0.465, 2.818, 10.083], [10.402, 6.494, 5.765], [4.183, 9.882, 23.304], [9.44, 9.877, 23.316], [5.329, 1.129, 23.738], [3.253, 9.858, 19.597], [7.026, 1.105, 20.081], [0.403, 2.877, 21.92], [9.559, 8.23, 15.854], [5.655, 6.381, 21.919], [5.326, 4.632, 23.734], [9.514, 4.408, 19.36], [4.179, 6.378, 23.304], [8.185, 2.877, 21.734], [1.012, 4.726, 14.562], [1.52, 1.129, 22.202], [1.75, 9.796, 18.179], [0.602, 4.77, 18.199], [1.49, 2.89, 18.124], [8.35, 6.371, 19.614], [0.406, 9.879, 21.921], [8.181, 6.38, 21.733], [1.78, 1.136, 20.046], [9.588, 8.152, 19.967], [10.428, 4.736, 16.279], [1.515, 8.128, 22.198], [5.714, 4.524, 18.154], [3.098, 2.901, 19.567], [9.723, 6.547, 18.042], [2.889, 1.134, 23.677], [0.626, 1.002, 18.308], [0.082, 8.123, 23.732], [8.208, 2.869, 19.671], [5.325, 8.129, 23.735], [7.03, 4.644, 20.078], [4.531, 9.923, 18.04], [8.143, 1.129, 23.695], [3.189, 6.401, 19.581], [4.18, 2.878, 23.306], [7.034, 2.899, 18.072], [2.928, 6.375, 21.715], [6.773, 3.398, 11.521], [1.517, 4.627, 22.199], [2.934, 9.89, 21.717], [0.536, 2.815, 14.474], [5.66, 9.882, 21.925], [5.654, 1.145, 18.247], [10.195, 1.196, 16.496], [2.886, 4.63, 23.673], [9.437, 2.874, 23.316], [0.4, 6.376, 21.916], [7.183, 6.129, 17.973], [8.14, 8.13, 23.69], [6.771, 4.63, 22.216], [0.082, 4.626, 23.734], [2.643, 0.928, 15.859], [2.933, 2.877, 21.716], [4.301, 8.046, 19.735], [2.886, 8.131, 23.667], [4.326, 4.734, 19.694], [8.355, 9.895, 19.581], [10.292, 6.354, 14.211], [9.435, 6.375, 23.315], [7.097, 8.103, 19.947], [8.139, 4.628, 23.69], [8.189, 9.887, 21.734], [0.507, 8.131, 18.56], [0.087, 1.126, 23.737], [9.517, 1.289, 19.46], [6.775, 1.13, 22.219], [1.865, 0.66, 13.358], [5.66, 2.879, 21.926], [6.77, 8.13, 22.216], [4.272, 1.166, 19.826], [5.827, 8.168, 18.067], [0.372, 6.919, 10.65], [1.78, 4.664, 20.018], [2.57, 7.538, 12.075], [9.747, 9.716, 17.98], [5.387, 1.187, 16.286], [7.57, 10.11, 15.133], [3.411, 8.363, 13.493], [0.158, 8.24, 14.204], [4.388, 1.401, 13.93], [10.297, 10.169, 14.638], [4.472, 7.09, 14.242], [2.718, 5.126, 15.43], [1.79, 8.11, 20.112], [0.991, 1.152, 14.939], [6.768, 8.406, 12.897], [1.741, 6.474, 18.108], [4.435, 2.911, 18.051], [6.332, 8.886, 14.627], [6.544, 5.978, 11.99], [9.131, 10.093, 16.093], [4.344, 5.902, 15.745], [8.657, 6.284, 16.128]]}, "run_times": ["melt and quench of 2 cells with the learned potential PET-MAD, 64 runs (167 atoms): 3,027 to 7,310 s each on 4 vCPUs (AMD EPYC, Intel Xeon).", "r²SCAN relaxation, 128 runs (167 atoms): 113 to 884 s each on 16 vCPUs (AMD EPYC, Intel Xeon).", "HSE06 single point, 4 runs (167 atoms): 478 to 940 s each on 16 vCPUs (AMD EPYC, Intel Xeon)."]}